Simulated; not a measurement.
{"formula": "MgTe", "space_group": "P6_3mc", "property": "a calculation that gave no result", "of": {"calculation": "a search for hops corrected by DFT", "settings": {"ion": "Te", "by": "vacancy", "directions": 1}}, "method": {"name": "a search for hops corrected by DFT, for the crystal as relaxed in r²SCAN+rVV10", "program": "UPET 0.3.1, and the DFT code"}, "notes": ["The remaining notes are on the crystal's structure and ground state.", "The gap in r²SCAN+rVV10 is typically 20 to 30% too narrow, by our tests.", "With spin–orbit coupling a gap in r²SCAN+rVV10 is usually too narrow, so it needn't be nearer the real one than the gap without."], "structure": {"cell": {"a": 4.559, "c": 7.426}, "sites": [["Mg", "2b", "1/3", "2/3", 0], ["Te", "2b", "1/3", "2/3", 0.3762]], "relaxed_in": "r²SCAN+rVV10", "starting_structure": "a measured one from the Crystallography Open Database"}, "ground_state": {"method": "r²SCAN+rVV10", "program": "dft", "energy_above_hull_meV_per_atom": 0, "magnetic_order": "none"}, "notes_on_the_results": {"notes": ["No barrier is given for Te by vacancies, since DFT moves the vacancy's atoms so far from the learned potential's places that it may be another one. The search ran in the learned potential PET-MAD, in a supercell of 48 atoms that repeats every 11.8 Å, with the crystal's lattice held. The vacancy is made by removing Te²⁻, against a uniform background charge. As the potential relaxes it in this supercell, without DFT, the vacancy is on a single site (1 atom of Mg has moved 1.4 Å). Energies are counted from the vacancy's lowest form, and the potential's values, in the same supercell, are in brackets. Those come from structures that the potential relaxed and DFT didn't. The hop calculated in r²SCAN+rVV10 is one of 4.56 Å along a, with its saddle at 1.10 eV (1.53). DFT's steps broke off before they had settled the saddle at 1.10 eV, so that energy is only the last step's, and is no result. The potential's own energies, on structures that it relaxed and DFT didn't, give 1.53 eV in this supercell. Taken as they stand, DFT's give a path in the ab plane at 1.10 eV. That figure comes from a run that broke down, so it is no result. The potential's own figures are also in doubt, since the top of a hop that may decide the barrier changes from 1.53 to 0.20 eV between supercells of 48 and 192 atoms. So large a fall of the potential's barrier probably isn't an effect of the cell's size. In 16 of 18 such falls that we tested, the saddle had slid off as it was relaxed again in the larger cell. Within one search, any second potential only recalculates the energies, with no atom moved, and its figures aren't given here."]}, "run_times": {"this_calculation": ["The learned potential PET-MAD, relaxations and nudged elastic bands for a vacancy's hops (47 atoms, at least 1 path, minima and saddles relaxed again with 191 atoms): 4.3 min on 16 vCPUs (Intel Xeon).", "The learned potential PET-MAD, finite-difference Hessian to precondition DFT's steps, 2 runs (47 atoms): 30 to 31 s each on 4 vCPUs (AMD EPYC).", "r²SCAN+rVV10 single point, 19 runs (47 atoms, 1 k-point, charged cell): 84 s to 2.8 min each on 4 vCPUs (AMD EPYC), summing to 33 min.", "Together these used 3.4 vCPU-hours."]}}